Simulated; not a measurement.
{"material": "amorphous SiO₂/largely crystalline HfO₂ with an oxide layer of Ho", "family": "dipole layers between amorphous silica and largely crystalline hafnia", "design": {"dopant": "Ho", "codopant": null, "share": 50}, "added_cations_1e14_per_cm2": {"Ho": 7.26}, "method": "Learned potentials made this structure. NEP89 quenched the two films, and PET-MAD relaxed them, and then, with every mass set to 25 u, melted the middle of the stack at 5000 K, held it at 3200 K for 4.5 ps, cooled it to 1400 K in 9 ps and then to 100 K, and relaxed it. r²SCAN in our DFT code at 500 eV (PAW, Γ point, dipole correction) then relaxed it for up to 12 steps, towards 0.12 eV/Å. Atoms tagged 0 stayed where the potentials put them, and those tagged 2 moved as one body. The undoped stacks' and crystalline oxides' values were calculated beforehand in our DFT code, with the same PAW files. A threshold shift is the vacuum step of a blank, which is the same stack with a layer of HfO₂, less this stack's. The learned potential is poor for open 4f shells, so it melted Y in place of Ho, and only the DFT relaxation tells the two apart. There Ho is trivalent, with its 4f electrons held in the core, so their levels are left out of the gap.", "check_against_measurements": "This method missed its check: for six elements, differences between mean shifts were 0.32 V off, where 0.25 was allowed and predicting no change gives 0.44. That supports a large change's direction, and not its size. The other quantities are unchecked. No measured shift was compared for Ho.", "limits": "There is no silicon channel, gate metal or fixed charge, and the layer was put at the interface by hand. The potentials have no explicit long-range electrostatics. PET-MAD's energies favour large dipoles more than r²SCAN's do, so it probably exaggerates differences between layers. The slab's free faces can set its gap. The melt's height is fixed by an assumed volume for each oxide, which the added thickness mostly repeats.", "note": "This is one small glass. Its step scatters from glass to glass by 0.6 to 1.2 V, depending on the layer, so only the mean of many is a prediction. A state's shares are as our DFT code divides it among the atoms, and another division would give other shares.", "caution": "Some of these results are doubtful; see the notes after them.", "zero_of_the_shifts": "The blank only adds HfO₂ to HfO₂, which should shift nothing, yet its vacuum step lies 0.26 ± 0.05 V from that of the stack with no layer, for an unknown cause. So the zero of these shifts is unsure by about that much, and those from the blank were mostly more negative than the measured ones.", "threshold_shift_of_all_cells_V": {"mean": -0.288, "standard_error": 0.065, "cells": 128, "mean_from_the_stack_with_no_layer": -0.023}, "r2SCAN": {"vacuum_step_hafnia_less_silica_eV": -0.886, "slab_gap_eV": 4.182, "highest_filled_state_shares": {"O": 0.95, "Si": 0.01, "Hf": 0.03, "Ho": 0.02}, "lowest_empty_state_shares": {"O": 0.41, "Si": 0.0, "Hf": 0.58, "Ho": 0.01}, "threshold_shift_V": -0.936, "largest_force_left_eV_per_angstrom": 0.449, "dopants": {"Ho": {"effective_coordination_number": 5.56, "oxygen_bond_angstrom": 2.26, "share_of_its_oxygens_on_Si": 0.42, "share_of_its_oxygens_on_Hf": 0.58}}, "Si_O_Si_bridges": 42, "oxygens_on_one_Si": 12, "O_O_bonds": 0}, "structure_from_the_learned_potentials": {"cell_angstrom": [10.5, 10.5, 29.0], "elements": "O O Si O O O O O O Si Si Si Si O O Si O Si O O O Si Si O O Si O O Si O O O O Si O Si Si O O Si O O O O O O O O Si O O O Si O O O O Si Si Si Si O Si Si O O O O O Si O O Hf O O Hf O Hf Hf O O O Hf Hf O O Hf O Hf O Hf O O O Hf O Hf O O O O O Hf O O O O O O O O O O O O O O O O Hf O O Hf Hf O O O Hf O O Hf Hf O O O Hf O O Hf Hf O Hf Hf Hf O O O Ho Ho O O Ho O Ho O O O O Ho O Ho Ho Ho O", "tags": "11001001010010001110111011101010100111100110100101100101011000010011101021212121212121112222221211111221222211121111211111121122221122221221212211111111111111111111", "positions_angstrom": [[7.972, 4.274, 11.288], [4.562, 8.436, 9.96], [0.344, 5.976, 6.198], [9.718, 9.804, 5.386], [3.378, 4.417, 9.796], [4.152, 6.838, 7.884], [7.251, 0.693, 5.27], [6.992, 8.912, 14.582], [0.529, 8.757, 7.505], [7.008, 0.023, 11.298], [0.458, 9.596, 8.877], [3.5, 6.407, 6.458], [6.424, 7.492, 13.938], [6.832, 5.11, 6.748], [0.654, 3.058, 7.929], [5.507, 4.121, 6.616], [6.978, 10.383, 9.708], [9.188, 8.396, 11.12], [8.164, 5.679, 9.089], [6.113, 8.684, 7.89], [1.458, 2.545, 10.32], [4.987, 4.2, 9.672], [7.517, 5.655, 10.529], [4.323, 5.068, 6.001], [9.425, 2.833, 12.735], [1.547, 9.205, 11.584], [1.467, 5.046, 11.476], [5.189, 3.599, 8.124], [0.358, 2.117, 9.223], [5.562, 2.706, 5.744], [7.394, 6.211, 13.792], [8.28, 10.356, 7.474], [4.962, 2.61, 17.937], [6.818, 10.139, 8.157], [4.544, 0.043, 5.354], [8.554, 2.723, 11.381], [2.294, 3.84, 10.87], [5.49, 10.118, 11.787], [9.605, 9.032, 9.668], [5.759, 1.071, 5.908], [3.595, 9.379, 7.505], [5.498, 7.725, 12.565], [5.297, 3.195, 10.932], [9.48, 6.137, 7.127], [3.026, 3.026, 12.161], [8.721, 3.647, 7.478], [3.735, 7.748, 5.496], [1.645, 9.287, 9.951], [0.486, 8.895, 5.871], [9.438, 2.292, 10.042], [8.273, 7.0, 11.153], [1.92, 6.02, 6.675], [4.563, 8.34, 8.309], [5.368, 2.95, 13.703], [1.916, 9.595, 5.426], [5.919, 5.509, 10.129], [0.292, 7.362, 5.301], [4.635, 8.708, 11.58], [4.619, 3.484, 12.417], [8.717, 0.44, 6.002], [3.476, 9.358, 5.876], [0.119, 4.393, 5.719], [10.071, 3.192, 6.713], [8.458, 3.848, 16.804], [9.642, 1.796, 6.001], [0.574, 0.648, 8.501], [3.026, 8.555, 12.061], [1.333, 0.083, 12.34], [4.382, 5.082, 12.815], [8.234, 5.179, 7.615], [8.187, 9.494, 11.844], [5.866, 0.78, 7.504], [6.666, 5.73, 22.203], [9.778, 3.525, 15.979], [4.917, 6.844, 21.912], [10.415, 7.268, 17.234], [6.665, 4.357, 23.675], [4.939, 4.026, 19.558], [1.419, 3.067, 23.303], [8.721, 0.093, 18.001], [3.168, 4.358, 23.674], [8.482, 5.078, 17.903], [8.418, 8.317, 23.299], [3.137, 1.6, 18.212], [1.42, 9.572, 21.716], [3.17, 0.223, 20.017], [8.381, 4.069, 19.731], [1.359, 0.246, 18.099], [3.166, 5.73, 22.2], [3.167, 9.607, 23.675], [10.167, 0.484, 22.199], [10.167, 4.36, 23.676], [3.168, 1.917, 23.73], [6.668, 7.167, 23.728], [1.528, 9.292, 19.564], [1.419, 4.321, 21.719], [5.317, 9.217, 16.093], [10.132, 5.376, 20.11], [10.332, 8.173, 19.379], [1.505, 5.539, 17.96], [3.144, 3.029, 19.68], [8.416, 4.322, 21.72], [8.418, 3.066, 23.302], [4.702, 0.065, 17.96], [10.167, 1.919, 23.727], [3.166, 7.166, 23.725], [4.917, 1.595, 21.912], [10.167, 7.17, 23.727], [2.591, 1.811, 16.278], [3.244, 8.13, 19.817], [4.829, 5.376, 18.025], [8.416, 9.571, 21.715], [8.318, 2.568, 17.839], [10.212, 0.15, 20.096], [6.687, 0.29, 16.406], [10.482, 0.78, 14.972], [8.417, 6.846, 21.911], [3.106, 5.516, 20.04], [6.71, 5.44, 20.046], [6.518, 1.33, 18.19], [6.731, 8.243, 19.689], [6.594, 0.243, 19.894], [10.18, 1.459, 18.563], [6.667, 0.481, 22.202], [1.18, 2.841, 18.133], [7.334, 4.201, 15.732], [10.166, 9.61, 23.668], [1.418, 8.317, 23.299], [4.917, 9.568, 21.718], [1.419, 1.598, 21.912], [8.563, 9.168, 19.462], [1.303, 4.266, 19.63], [4.918, 4.319, 21.717], [6.668, 1.917, 23.728], [6.668, 9.608, 23.674], [4.918, 8.314, 23.301], [1.852, 8.133, 17.669], [8.417, 1.598, 21.911], [3.167, 0.481, 22.203], [3.227, 6.698, 18.344], [1.417, 6.847, 21.91], [4.94, 9.322, 19.589], [10.166, 5.732, 22.203], [4.918, 3.066, 23.301], [3.175, 5.15, 15.368], [0.171, 8.237, 11.888], [6.68, 2.917, 19.733], [6.727, 6.649, 18.193], [1.519, 3.98, 16.171], [7.457, 1.544, 11.634], [5.43, 7.146, 15.23], [5.289, 4.777, 14.951], [0.983, 4.083, 14.032], [2.354, 5.677, 13.382], [3.675, 9.586, 15.28], [10.347, 6.096, 15.632], [10.009, 2.85, 19.958], [10.406, 8.835, 16.048], [0.813, 1.942, 13.292], [4.908, 8.026, 17.786], [1.695, 10.169, 15.915], [8.697, 10.068, 15.628], [9.224, 4.836, 14.185], [8.452, 7.919, 17.674]]}, "structure_after_r2SCAN": {"cell_angstrom": [10.5, 10.5, 29.0], "elements": "O O Si O O O O O O Si Si Si Si O O Si O Si O O O Si Si O O Si O O Si O O O O Si O Si Si O O Si O O O O O O O O Si O O O Si O O O O Si Si Si Si O Si Si O O O O O Si O O Hf O O Hf O Hf Hf O O O Hf Hf O O Hf O Hf O Hf O O O Hf O Hf O O O O O Hf O O O O O O O O O O O O O O O O Hf O O Hf Hf O O O Hf O O Hf Hf O O O Hf O O Hf Hf O Hf Hf Hf O O O Ho Ho O O Ho O Ho O O O O Ho O Ho Ho Ho O", "tags": "11001001010010001110111011101010100111100110100101100101011000010011101021212121212121112222221211111221222211121111211111121122221122221221212211111111111111111111", "positions_angstrom": [[8.053, 4.218, 11.296], [4.524, 8.417, 9.922], [0.344, 5.976, 6.198], [9.718, 9.804, 5.386], [3.343, 4.328, 9.738], [4.152, 6.838, 7.884], [7.251, 0.693, 5.27], [6.906, 8.559, 14.164], [0.529, 8.757, 7.505], [6.965, -0.064, 11.309], [0.458, 9.596, 8.877], [3.5, 6.407, 6.458], [6.502, 7.068, 13.602], [6.832, 5.11, 6.748], [0.654, 3.058, 7.929], [5.507, 4.121, 6.616], [6.943, 10.323, 9.719], [9.175, 8.385, 11.048], [8.133, 5.534, 9.112], [6.113, 8.684, 7.89], [1.219, 2.592, 10.348], [4.96, 4.142, 9.679], [7.489, 5.616, 10.557], [4.323, 5.068, 6.001], [9.553, 2.618, 12.464], [1.559, 9.013, 11.594], [1.496, 5.114, 11.364], [5.189, 3.599, 8.124], [0.254, 2.102, 9.175], [5.562, 2.706, 5.744], [7.685, 6.093, 13.166], [8.28, 10.356, 7.474], [4.896, 2.36, 17.053], [6.818, 10.139, 8.157], [4.544, 0.043, 5.354], [8.506, 2.598, 11.247], [2.223, 3.812, 10.81], [5.5, 9.893, 11.831], [9.594, 9.077, 9.633], [5.759, 1.071, 5.908], [3.595, 9.379, 7.505], [5.434, 7.364, 12.348], [5.283, 3.109, 10.904], [9.48, 6.137, 7.127], [2.955, 2.775, 11.902], [8.721, 3.647, 7.478], [3.735, 7.748, 5.496], [1.622, 9.348, 10.0], [0.486, 8.895, 5.871], [9.259, 2.166, 9.848], [8.229, 7.065, 10.923], [1.92, 6.02, 6.675], [4.563, 8.34, 8.309], [5.063, 2.536, 13.636], [1.916, 9.595, 5.426], [5.894, 5.441, 10.171], [0.292, 7.362, 5.301], [4.619, 8.5, 11.539], [4.477, 3.239, 12.357], [8.717, 0.44, 6.002], [3.476, 9.358, 5.876], [0.119, 4.393, 5.719], [10.071, 3.192, 6.713], [8.359, 3.614, 16.011], [9.642, 1.796, 6.001], [0.574, 0.648, 8.501], [2.992, 8.232, 11.954], [1.468, -0.278, 12.639], [4.207, 4.793, 12.878], [8.234, 5.179, 7.615], [8.247, 9.511, 11.841], [5.866, 0.78, 7.504], [6.577, 5.382, 21.407], [9.77, 3.543, 15.304], [4.828, 6.496, 21.116], [10.392, 7.038, 16.436], [6.576, 4.009, 22.879], [4.881, 3.719, 18.779], [1.33, 2.718, 22.507], [8.543, -0.188, 17.269], [3.079, 4.009, 22.878], [8.321, 4.817, 17.13], [8.329, 7.969, 22.503], [3.064, 1.304, 17.401], [1.331, 9.224, 20.92], [3.092, -0.099, 19.224], [8.298, 3.776, 18.934], [1.33, -0.068, 17.293], [3.077, 5.382, 21.404], [3.078, 9.259, 22.879], [10.078, 0.136, 21.403], [10.078, 4.012, 22.88], [3.078, 1.568, 22.934], [6.578, 6.818, 22.932], [1.48, 8.969, 18.766], [1.33, 3.973, 20.923], [5.252, 8.983, 15.482], [10.008, 5.039, 19.353], [10.279, 7.867, 18.551], [1.209, 5.312, 17.328], [3.116, 2.681, 18.883], [8.326, 3.974, 20.924], [8.329, 2.718, 22.506], [4.627, -0.232, 17.197], [10.078, 1.57, 22.931], [3.077, 6.818, 22.929], [4.828, 1.247, 21.116], [10.078, 6.821, 22.931], [2.47, 1.584, 15.434], [3.125, 7.791, 18.99], [4.863, 5.024, 17.228], [8.327, 9.223, 20.919], [8.241, 2.282, 16.961], [10.132, -0.157, 19.268], [6.562, 0.103, 15.64], [10.31, 0.734, 14.796], [8.328, 6.498, 21.115], [3.05, 5.162, 19.173], [6.618, 5.128, 19.263], [6.452, 1.042, 17.438], [6.662, 7.933, 18.898], [6.482, -0.074, 19.136], [10.112, 1.123, 17.678], [6.578, 0.133, 21.406], [1.165, 2.51, 17.412], [7.278, 3.932, 14.902], [10.078, 9.262, 22.872], [1.329, 7.968, 22.503], [4.828, 9.22, 20.922], [1.33, 1.25, 21.116], [8.489, 8.85, 18.692], [1.195, 3.951, 18.884], [4.829, 3.971, 20.921], [6.579, 1.568, 22.932], [6.579, 9.259, 22.878], [4.829, 7.966, 22.505], [1.789, 7.854, 16.805], [8.328, 1.249, 21.115], [3.078, 0.133, 21.407], [3.116, 6.312, 17.388], [1.328, 6.498, 21.114], [4.826, 8.973, 18.828], [10.077, 5.384, 21.407], [4.829, 2.717, 22.505], [3.026, 5.329, 15.398], [0.143, 8.118, 11.796], [6.608, 2.592, 18.923], [6.655, 6.396, 17.375], [1.43, 3.806, 15.656], [7.368, 1.486, 11.613], [5.713, 6.536, 14.938], [5.058, 4.287, 14.966], [1.226, 3.879, 13.572], [2.246, 5.801, 13.288], [3.619, 9.132, 14.591], [10.716, 5.994, 14.702], [9.894, 2.518, 19.075], [10.314, 8.596, 15.248], [0.93, 1.795, 13.155], [4.806, 7.72, 17.08], [1.609, 9.841, 15.136], [8.586, 9.848, 15.018], [9.353, 4.696, 13.472], [8.406, 7.648, 16.882]]}, "notes_on_the_results": {"known_limit": "Where our DFT code holds a lanthanide's 4f shell in the core, it uses pslibrary's PAW files with an added f projector. That projector was set by agreement with VASP, so a repeat in VASP isn't wholly independent. "}, "run_times": ["melt and quench of 2 cells with the learned potential PET-MAD, 64 runs (164 atoms): 2,412 to 5,199 s each on 4 vCPUs (AMD EPYC, Intel Xeon).", "r²SCAN relaxation in our DFT code, 128 runs (164 atoms): 117 to 1,041 s each on 16 vCPUs (AMD EPYC, Intel Xeon).", "HSE06 single point in our DFT code, 4 runs (164 atoms): 493 to 879 s each on 16 vCPUs (AMD EPYC, Intel Xeon)."]}